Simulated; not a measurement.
{"formula": "Sc5Te2", "space_group": "Cmcm", "property": "a calculation that gave no result", "of": {"calculation": "magnetocrystalline anisotropy", "settings": {"functional": "r2SCAN", "self-consistent": false}}, "method": {"name": "magnetocrystalline anisotropy, for the crystal as relaxed in r²SCAN", "program": "dft"}, "notes": ["The remaining notes are on the crystal's structure and ground state.", "r²SCAN can give a metal moments that are too large, or that the real one lacks, and can choose the wrong order."], "caution": "The crystal's structure or ground state is in some doubt; see the notes after the results.", "structure": {"cell": {"a": 4.194, "b": 36.969, "c": 4.165}, "sites": [["Sc", "4c", 0, 0.0326, 0.25], ["Sc", "4c", 0, 0.2499, 0.25], ["Sc", "4c", 0, 0.4654, 0.25], ["Sc", "4c", 0, 0.612, 0.25], ["Sc", "4c", 0, 0.8267, 0.25], ["Te", "4c", 0, 0.6907, 0.25], ["Te", "4c", 0, 0.9059, 0.25]], "relaxed_in": "r²SCAN", "starting_structure": "a calculated one from the Alexandria database"}, "ground_state": {"method": "r²SCAN", "program": "dft", "energy_above_hull_meV_per_atom": 47, "magnetic_order": "ferromagnetic", "kind_of_order_is_decided_in_this_method": false}, "notes_on_the_results": {"notes": ["The anisotropy is not settled, since the spins' response to spin–orbit coupling could not be solved.", "The remaining notes are on the crystal's structure and ground state.", "The magnetic order is undecided, since the lowest states are too close to rank with confidence."]}, "run_times": {"this_calculation": ["r²SCAN single point with force-theorem magnetic anisotropy, stopped by an error (14 atoms, 108 k-points, spin-polarised): 77 s on 16 vCPUs (AMD EPYC)."]}}